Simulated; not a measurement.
{"formula": "MnCo5Al4", "space_group": "P4/mmm", "property": "Bader charges", "method": {"name": "r²SCAN, with Bader's analysis of the density", "program": "our DFT code", "known_error": "In our tests on over 100 crystals, our DFT code's and VASP's mean charges of an element differed by 0.01 e in the median, and by about 0.3 e at most, in perchlorates, where our DFT code's match a calculation with all the electrons."}, "notes": ["Sites are numbered by element in the order of the structure's list, and are given only where an element's atoms differ by 0.05 e or more.", "A Bader charge is not an oxidation state: in a salt it's usually smaller, and in an alloy it also counts how the atoms share the space.", "Our own script averages the atoms' charges, and gives any maximum of the density on a bond between two like atoms of a non-metal or metalloid to those atoms.", "Electrons between the atoms, as in an electride, count as an atom's unless the density has a maximum there.", "The remaining notes are on the crystal's structure and ground state.", "r²SCAN puts the magnetic metals Cr, Fe and Co too low in energy beside many of their compounds, so one that has been made can seem unstable, most of all where that element is among its competing phases.", "r²SCAN can give a metal moments that are too large, or that the real one lacks, and can choose the wrong order."], "caution": "The crystal's structure or ground state is in some doubt; see the notes after the results.", "values": {"mean_charges_e": {"Mn": 0.48, "Co": -1.7, "Al": 2.0}, "charges_of_unlike_sites_e": {"Co1": -2.0, "Co2": -1.25, "Co3": -1.98, "Al1": 1.97, "Al2": 2.03}, "mean_basin_volumes_Å3": {"Mn": 10.5, "Co": 16.7, "Al": 5.1}}, "structure": {"cell": {"a": 2.844, "c": 14.126}, "sites": [["Mn", "1a", 0, 0, 0], ["Co", "1d", 0.5, 0.5, 0.5], ["Co", "2h", 0.5, 0.5, 0.1012], ["Co", "2h", 0.5, 0.5, 0.3014], ["Al", "2g", 0, 0, 0.1986], ["Al", "2g", 0, 0, 0.4001]], "relaxed_in": "r²SCAN", "starting_structure": "a calculated one from the Alexandria database"}, "ground_state": {"method": "r²SCAN", "program": "our DFT code", "energy_above_hull_meV_per_atom": 16, "magnetic_order": "ferrimagnetic", "kind_of_order_is_decided_in_this_method": false}, "notes_on_the_results": {"notes": ["The remaining notes are on the crystal's structure and ground state.", "The magnetic order is undecided, since the lowest states are too close to rank with confidence."]}, "run_times": {"this_property": ["Our DFT code, r²SCAN single point with Bader charges (10 atoms, 784 k-points, spin-polarised): 1.7 min on 4 vCPUs (AMD EPYC)."]}}